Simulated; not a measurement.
{"formula": "PrAuSn", "space_group": "P6_3/mmc", "property": "band gap", "method": {"name": "HSE06, without phonons or spin–orbit coupling", "program": "our DFT code", "known_error": "In our tests HSE06 closed several narrow gaps, of up to 0.3 eV, and an optical one of 0.75 eV. A zero can also be false where the real crystal has a lower symmetry."}, "notes": ["The remaining notes are on the crystal's structure and ground state.", "A real form can lie above another if it is made at high pressure or temperature. DFT can also misrank two forms, as r²SCAN puts rutile above anatase, and hcp Co above bcc.", "Pr is calculated as trivalent, with its 4f electrons held in the core, so their moment and levels are left out. Its PAW file is pslibrary's, regenerated with an added f projector that was set by agreement with VASP.", "The ground state's values with spin–orbit coupling are our DFT code's without it, plus the changes that VASP finds in r²SCAN, since our DFT code can't add it with our PAW files that hold 4f electrons in the core."], "structure": {"cell": {"a": 4.695, "c": 8.18}, "sites": [["Pr", "2a", 0, 0, 0], ["Au", "2c", "1/3", "2/3", 0.25], ["Sn", "2d", "1/3", "2/3", 0.75]], "relaxed_in": "r²SCAN", "starting_structure": "a calculated one from the Materials Project"}, "values": {"band_gap_eV": 0.0}, "ground_state": {"method": "r²SCAN", "program": "our DFT code", "energy_above_hull_meV_per_atom": 53, "band_gap_eV": 0.0, "band_gap_with_spin_orbit_eV": 0.0, "magnetic_order_without_4f_moments": "none"}, "notes_on_the_results": {"notes": ["The remaining notes are on the crystal's structure and ground state.", "The crystal lies 53 meV per atom above another structure of this formula, one built by analogy with a form of SmAuSn, in space group F-43m."]}, "run_times": {"this_property": ["Our DFT code, HSE06 single point with band energies (6 atoms, 144 k-points, bands at 2 k-points): 62 s on 16 vCPUs (AMD EPYC)."]}}